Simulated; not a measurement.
{"material": "amorphous BScO₃ on GaN", "family": "amorphous insulators on GaN and silicon carbide", "design": {"channel": "GaN", "host": "B", "guest": "Sc", "share": 0.5, "nitrogen": 0}, "what": "one periodic stack of amorphous BScO₃ and GaN(0001), with two interfaces", "formula": "Ga120Sc25B25H18N120O84", "method": "Quenched from the melt with the learned potential PET-MAD, and partly relaxed in r²SCAN with the channel's inner planes held. The barriers use this stack's line-up, HSE06 edges for the channel, and dielectric-dependent PBE0 edges for the vibrating glass. The channel is two mirrored halves, whose backs are capped with hydrogen and face each other across a gap.", "check_against_measurements": {"summary": "Barriers for holes were compared with 18 photoemission values from three groups, mostly of simple oxides on GaN. A change of insulator within one group's values was 0.63 eV off, against 1.03 eV for predicting no change, but among the metal oxides alone it was hardly better than predicting no change. Barriers for electrons failed the same check (1.6 eV off, no better than no change), and oxynitrides, the interface's own dipole and the other properties are unchecked.", "properties": {"barrier for holes": {"bar": "missed, with an error in a change of 0.63 eV, where 0.5 was allowed and predicting no change gives 1.03", "least_change_taken_as_resolved": "0.65 eV"}}, "failed": {"barrier for electrons": "an error in a change of 1.63 eV, against a bar of 0.50 and 1.60 for predicting no change"}}, "known_limit": "Against 12 measured cases on GaN and SiC, ten of this method's conduction edges were within about 0.8 eV, as often high as low. MgO's was about 3 eV too low, and that of an oxide of Al and Ti 1.5 eV too high. So a change in the barrier for electrons between insulators was no better than predicting none.", "caveats": ["By our own rule, a cell is partly crystallised if its cations' strongest Bragg peak is over half a perfect crystal's. Glassy ones have 0.15 to 0.4 of it, and some lie between.", "The hybrid's gaps of these glasses can miss those of real films by about 2 eV either way. Silica's is 9.9 eV against a measured 8.9 (Afanas'ev and Stesmans, 2000), and MgO's barriers on GaN are 2.3 eV for holes and 0.1 for electrons, against a measured 1.2 and 2.8 (Supardan and colleagues, 2019)."], "quench_ps": 13.8, "partly_crystallised": false, "strongest_bragg_peak_of_the_cations": 0.167, "barriers_ev": {"electrons": 2.8, "holes": 1.533}, "r2scan_gap_at_one_k_point_ev": 2.388, "largest_force_left_ev_angstrom": 0.066, "structure_from_learned_potential": {"lattice_angstrom": [[9.567, 5.524, 0.0], [-9.567, 5.524, 0.0], [0.0, 0.0, 48.708]], "sites_fractional": [["Ga", 0.0028, 0.5005, 0.5778], ["Ga", 0.17, 0.8329, 0.5755], ["Ga", 0.9953, 0.9896, 0.5763], ["Ga", 0.1645, 0.3325, 0.5746], ["Ga", 0.3418, 0.6693, 0.5716], ["Ga", 0.331, 0.1629, 0.5783], ["Ga", 0.4973, 0.4952, 0.5768], ["Ga", 0.6668, 0.8323, 0.574], ["Ga", 0.5007, 0.0007, 0.5767], ["Ga", 0.6666, 0.3329, 0.5769], ["Ga", 0.8301, 0.6634, 0.5752], ["Ga", 0.8428, 0.168, 0.5759], ["N", 0.1695, 0.6651, 0.5632], ["N", 0.3348, 0.0005, 0.5626], ["N", 0.1617, 0.1614, 0.5641], ["N", 0.3334, 0.4967, 0.5622], ["N", 0.5048, 0.8395, 0.5609], ["N", 0.4967, 0.329, 0.5634], ["N", 0.6632, 0.6619, 0.5625], ["N", 0.8347, 0.9966, 0.5626], ["N", 0.6721, 0.1669, 0.5645], ["N", 0.8348, 0.4989, 0.5638], ["N", 0.0002, 0.8272, 0.5624], ["N", 0.0019, 0.3377, 0.562], ["Ga", 0.1658, 0.6661, 0.5228], ["Ga", 0.3339, 0.0006, 0.523], ["Ga", 0.1663, 0.1654, 0.5234], ["Ga", 0.3337, 0.4987, 0.5222], ["Ga", 0.5013, 0.8355, 0.5217], ["Ga", 0.4991, 0.3323, 0.5234], ["Ga", 0.6659, 0.6655, 0.5226], ["Ga", 0.834, 0.9998, 0.5226], ["Ga", 0.6674, 0.1666, 0.5236], ["Ga", 0.8336, 0.4995, 0.5233], ["Ga", 0.0001, 0.8327, 0.5226], ["Ga", 0.0001, 0.3345, 0.5225], ["N", 0.0, 0.5, 0.5096], ["N", 0.1667, 0.8333, 0.5096], ["N", 0.0, 0.0, 0.5096], ["N", 0.1667, 0.3333, 0.5096], ["N", 0.3333, 0.6667, 0.5096], ["N", 0.3333, 0.1667, 0.5096], ["N", 0.5, 0.5, 0.5096], ["N", 0.6667, 0.8333, 0.5096], ["N", 0.5, 0.0, 0.5096], ["N", 0.6667, 0.3333, 0.5096], ["N", 0.8333, 0.6667, 0.5096], ["N", 0.8333, 0.1667, 0.5096], ["Ga", 0.0, 0.5, 0.4694], ["Ga", 0.1667, 0.8333, 0.4694], ["Ga", 0.0, 0.0, 0.4694], ["Ga", 0.1667, 0.3333, 0.4694], ["Ga", 0.3333, 0.6667, 0.4694], ["Ga", 0.3333, 0.1667, 0.4694], ["Ga", 0.5, 0.5, 0.4694], ["Ga", 0.6667, 0.8333, 0.4694], ["Ga", 0.5, 0.0, 0.4694], ["Ga", 0.6667, 0.3333, 0.4694], ["Ga", 0.8333, 0.6667, 0.4694], ["Ga", 0.8333, 0.1667, 0.4694], ["N", 0.1667, 0.6667, 0.4563], ["N", 0.3333, 1.0, 0.4563], ["N", 0.1667, 0.1667, 0.4563], ["N", 0.3333, 0.5, 0.4563], ["N", 0.5, 0.8333, 0.4563], ["N", 0.5, 0.3333, 0.4563], ["N", 0.6667, 0.6667, 0.4563], ["N", 0.8333, 1.0, 0.4563], ["N", 0.6667, 0.1667, 0.4563], ["N", 0.8333, 0.5, 0.4563], ["N", 0.0, 0.8333, 0.4563], ["N", 1.0, 0.3333, 0.4563], ["Ga", 0.1667, 0.6667, 0.4161], ["Ga", 0.3333, 1.0, 0.4161], ["Ga", 0.1667, 0.1667, 0.4161], ["Ga", 0.3333, 0.5, 0.4161], ["Ga", 0.5, 0.8333, 0.4161], ["Ga", 0.5, 0.3333, 0.4161], ["Ga", 0.6667, 0.6667, 0.4161], ["Ga", 0.8333, 1.0, 0.4161], ["Ga", 0.6667, 0.1667, 0.4161], ["Ga", 0.8333, 0.5, 0.4161], ["Ga", 0.0, 0.8333, 0.4161], ["Ga", 1.0, 0.3333, 0.4161], ["N", 0.0, 0.5, 0.4029], ["N", 0.1667, 0.8333, 0.4029], ["N", 0.0, 0.0, 0.4029], ["N", 0.1667, 0.3333, 0.4029], ["N", 0.3333, 0.6667, 0.4029], ["N", 0.3333, 0.1667, 0.4029], ["N", 0.5, 0.5, 0.4029], ["N", 0.6667, 0.8333, 0.4029], ["N", 0.5, 0.0, 0.4029], ["N", 0.6667, 0.3333, 0.4029], ["N", 0.8333, 0.6667, 0.4029], ["N", 0.8333, 0.1667, 0.4029], ["Ga", 0.0, 0.5, 0.3628], ["Ga", 0.1667, 0.8333, 0.3628], ["Ga", 0.0, 0.0, 0.3628], ["Ga", 0.1667, 0.3333, 0.3628], ["Ga", 0.3333, 0.6667, 0.3628], ["Ga", 0.3333, 0.1667, 0.3628], ["Ga", 0.5, 0.5, 0.3628], ["Ga", 0.6667, 0.8333, 0.3628], ["Ga", 0.5, 0.0, 0.3628], ["Ga", 0.6667, 0.3333, 0.3628], ["Ga", 0.8333, 0.6667, 0.3628], ["Ga", 0.8333, 0.1667, 0.3628], ["N", 0.1667, 0.6667, 0.3496], ["N", 0.3333, 1.0, 0.3496], ["N", 0.1667, 0.1667, 0.3496], ["N", 0.3333, 0.5, 0.3496], ["N", 0.5, 0.8333, 0.3496], ["N", 0.5, 0.3333, 0.3496], ["N", 0.6667, 0.6667, 0.3496], ["N", 0.8333, 1.0, 0.3496], ["N", 0.6667, 0.1667, 0.3496], ["N", 0.8333, 0.5, 0.3496], ["N", 0.0, 0.8333, 0.3496], ["N", 1.0, 0.3333, 0.3496], ["H", 0.3333, 1.0, 0.3287], ["H", 0.1667, 0.1667, 0.3287], ["H", 0.3333, 0.5, 0.3287], ["H", 0.5, 0.8333, 0.3287], ["H", 0.6667, 0.6667, 0.3287], ["H", 0.6667, 0.1667, 0.3287], ["H", 0.8333, 0.5, 0.3287], ["H", 0.0, 0.8333, 0.3287], ["H", 1.0, 0.3333, 0.3287], ["Ga", 0.01, 0.5011, 0.9978], ["Ga", 0.1737, 0.8273, 0.996], ["Ga", 0.0005, 0.9921, 0.9996], ["Ga", 0.1613, 0.3256, 0.003], ["Ga", 0.3515, 0.6764, 0.9987], ["Ga", 0.3284, 0.1728, 0.998], ["Ga", 0.5005, 0.5209, 0.0001], ["Ga", 0.6531, 0.8127, 0.0008], ["Ga", 0.4947, 0.9903, 0.0], ["Ga", 0.6659, 0.3356, 0.0061], ["Ga", 0.8407, 0.6702, 0.0003], ["Ga", 0.8264, 0.1591, 0.9999], ["N", 0.1706, 0.6633, 0.0128], ["N", 0.3337, 0.0068, 0.0103], ["N", 0.162, 0.1601, 0.0143], ["N", 0.3244, 0.4945, 0.0138], ["N", 0.5082, 0.8405, 0.0162], ["N", 0.4998, 0.3422, 0.011], ["N", 0.6762, 0.6631, 0.0153], ["N", 0.8277, 0.9904, 0.0107], ["N", 0.6614, 0.1648, 0.0127], ["N", 0.8389, 0.499, 0.0114], ["N", 0.0089, 0.831, 0.0141], ["N", 0.9923, 0.3265, 0.0126], ["Ga", 0.1676, 0.6673, 0.0522], ["Ga", 0.3318, 0.9999, 0.0517], ["Ga", 0.1658, 0.1649, 0.0537], ["Ga", 0.3322, 0.5004, 0.0534], ["Ga", 0.5005, 0.8336, 0.0545], ["Ga", 0.4978, 0.3345, 0.0531], ["Ga", 0.6683, 0.6666, 0.0542], ["Ga", 0.8327, 0.9977, 0.0522], ["Ga", 0.6656, 0.1643, 0.0537], ["Ga", 0.8367, 0.5026, 0.0532], ["Ga", 0.0023, 0.8334, 0.053], ["Ga", 0.9989, 0.3333, 0.053], ["N", 0.0, 0.5, 0.0665], ["N", 0.1667, 0.8333, 0.0665], ["N", 0.0, 0.0, 0.0665], ["N", 0.1667, 0.3333, 0.0665], ["N", 0.3333, 0.6667, 0.0665], ["N", 0.3333, 0.1667, 0.0665], ["N", 0.5, 0.5, 0.0665], ["N", 0.6667, 0.8333, 0.0665], ["N", 0.5, 0.0, 0.0665], ["N", 0.6667, 0.3333, 0.0665], ["N", 0.8333, 0.6667, 0.0665], ["N", 0.8333, 0.1667, 0.0665], ["Ga", 0.0, 0.5, 0.1066], ["Ga", 0.1667, 0.8333, 0.1066], ["Ga", 0.0, 0.0, 0.1066], ["Ga", 0.1667, 0.3333, 0.1066], ["Ga", 0.3333, 0.6667, 0.1066], ["Ga", 0.3333, 0.1667, 0.1066], ["Ga", 0.5, 0.5, 0.1066], ["Ga", 0.6667, 0.8333, 0.1066], ["Ga", 0.5, 0.0, 0.1066], ["Ga", 0.6667, 0.3333, 0.1066], ["Ga", 0.8333, 0.6667, 0.1066], ["Ga", 0.8333, 0.1667, 0.1066], ["N", 0.1667, 0.6667, 0.1198], ["N", 0.3333, 1.0, 0.1198], ["N", 0.1667, 0.1667, 0.1198], ["N", 0.3333, 0.5, 0.1198], ["N", 0.5, 0.8333, 0.1198], ["N", 0.5, 0.3333, 0.1198], ["N", 0.6667, 0.6667, 0.1198], ["N", 0.8333, 1.0, 0.1198], ["N", 0.6667, 0.1667, 0.1198], ["N", 0.8333, 0.5, 0.1198], ["N", 0.0, 0.8333, 0.1198], ["N", 1.0, 0.3333, 0.1198], ["Ga", 0.1667, 0.6667, 0.16], ["Ga", 0.3333, 1.0, 0.16], ["Ga", 0.1667, 0.1667, 0.16], ["Ga", 0.3333, 0.5, 0.16], ["Ga", 0.5, 0.8333, 0.16], ["Ga", 0.5, 0.3333, 0.16], ["Ga", 0.6667, 0.6667, 0.16], ["Ga", 0.8333, 1.0, 0.16], ["Ga", 0.6667, 0.1667, 0.16], ["Ga", 0.8333, 0.5, 0.16], ["Ga", 0.0, 0.8333, 0.16], ["Ga", 1.0, 0.3333, 0.16], ["N", 0.0, 0.5, 0.1731], ["N", 0.1667, 0.8333, 0.1731], ["N", 0.0, 0.0, 0.1731], ["N", 0.1667, 0.3333, 0.1731], ["N", 0.3333, 0.6667, 0.1731], ["N", 0.3333, 0.1667, 0.1731], ["N", 0.5, 0.5, 0.1731], ["N", 0.6667, 0.8333, 0.1731], ["N", 0.5, 0.0, 0.1731], ["N", 0.6667, 0.3333, 0.1731], ["N", 0.8333, 0.6667, 0.1731], ["N", 0.8333, 0.1667, 0.1731], ["Ga", 0.0, 0.5, 0.2133], ["Ga", 0.1667, 0.8333, 0.2133], ["Ga", 0.0, 0.0, 0.2133], ["Ga", 0.1667, 0.3333, 0.2133], ["Ga", 0.3333, 0.6667, 0.2133], ["Ga", 0.3333, 0.1667, 0.2133], ["Ga", 0.5, 0.5, 0.2133], ["Ga", 0.6667, 0.8333, 0.2133], ["Ga", 0.5, 0.0, 0.2133], ["Ga", 0.6667, 0.3333, 0.2133], ["Ga", 0.8333, 0.6667, 0.2133], ["Ga", 0.8333, 0.1667, 0.2133], ["N", 0.1667, 0.6667, 0.2264], ["N", 0.3333, 1.0, 0.2264], ["N", 0.1667, 0.1667, 0.2264], ["N", 0.3333, 0.5, 0.2264], ["N", 0.5, 0.8333, 0.2264], ["N", 0.5, 0.3333, 0.2264], ["N", 0.6667, 0.6667, 0.2264], ["N", 0.8333, 1.0, 0.2264], ["N", 0.6667, 0.1667, 0.2264], ["N", 0.8333, 0.5, 0.2264], ["N", 0.0, 0.8333, 0.2264], ["N", 1.0, 0.3333, 0.2264], ["H", 0.3333, 1.0, 0.2474], ["H", 0.1667, 0.1667, 0.2474], ["H", 0.3333, 0.5, 0.2474], ["H", 0.5, 0.8333, 0.2474], ["H", 0.6667, 0.6667, 0.2474], ["H", 0.6667, 0.1667, 0.2474], ["H", 0.8333, 0.5, 0.2474], ["H", 0.0, 0.8333, 0.2474], ["H", 1.0, 0.3333, 0.2474], ["O", 0.4861, 0.9926, 0.6146], ["B", 0.2784, 0.2962, 0.8977], ["Sc", 0.153, 0.7733, 0.7252], ["O", 0.0318, 0.2074, 0.6516], ["O", 0.8027, 0.1563, 0.9616], ["O", 0.2651, 0.9142, 0.6639], ["O", 0.5285, 0.3075, 0.6622], ["O", 0.36, 0.2475, 0.8894], ["O", 0.411, 0.5432, 0.7739], ["O", 0.3599, 0.8241, 0.9263], ["O", 0.7619, 0.9028, 0.7531], ["O", 0.5008, 0.2584, 0.7657], ["O", 0.6159, 0.1821, 0.7993], ["O", 0.3731, 0.0454, 0.7862], ["O", 0.0256, 0.1954, 0.8124], ["O", 0.3895, 0.4797, 0.7196], ["Sc", 0.4331, 0.3847, 0.7925], ["O", 0.4964, 0.966, 0.6693], ["O", 0.0205, 0.9636, 0.963], ["B", 0.0561, 0.5155, 0.6401], ["Sc", 0.809, 0.3242, 0.7836], ["O", 0.4937, 0.7268, 0.6501], ["O", 0.3517, 0.8904, 0.7076], ["B", 0.625, 0.4085, 0.7535], ["O", 0.6127, 0.5031, 0.7713], ["B", 0.8998, 0.1821, 0.8188], ["Sc", 0.237, 0.3915, 0.7457], ["O", 0.294, 0.7882, 0.7599], ["O", 0.5077, 0.6684, 0.9773], ["O", 0.8868, 0.2606, 0.9101], ["O", 0.7524, 0.1116, 0.7071], ["B", 0.8225, 0.8467, 0.7349], ["O", 0.8143, 0.6706, 0.6142], ["B", 0.1505, 0.2185, 0.6633], ["O", 0.5722, 0.1651, 0.7119], ["O", 0.6702, 0.2898, 0.8628], ["B", 0.7051, 0.209, 0.7064], ["B", 0.8501, 0.3503, 0.6707], ["O", 0.7661, 0.1129, 0.874], ["O", 0.6467, 0.338, 0.6141], ["B", 0.5542, 0.6889, 0.6724], ["O", 0.1569, 0.3438, 0.6133], ["O", 0.7776, 0.0553, 0.8174], ["O", 0.604, 0.441, 0.7249], ["B", 0.9895, 0.8272, 0.9601], ["O", 0.0796, 0.4329, 0.8666], ["Sc", 0.0695, 0.5203, 0.8297], ["O", 0.2692, 0.3432, 0.667], ["B", 0.1692, 0.4417, 0.8868], ["O", 0.9084, 0.1692, 0.6105], ["Sc", 0.1684, 0.9865, 0.6374], ["O", 0.4917, 0.8432, 0.7993], ["Sc", 0.5552, 0.6117, 0.7417], ["O", 0.6892, 0.0369, 0.9199], ["O", 0.9922, 0.4927, 0.6154], ["O", 0.0056, 0.5916, 0.7413], ["O", 0.7601, 0.2446, 0.6551], ["B", 0.027, 0.2405, 0.6246], ["O", 0.4765, 0.7594, 0.7396], ["B", 0.7825, 0.1314, 0.9012], ["O", 0.6551, 0.8219, 0.612], ["O", 0.2191, 0.2821, 0.7827], ["Sc", 0.036, 0.3514, 0.939], ["O", 0.6055, 0.7727, 0.694], ["Sc", 0.8678, 0.3774, 0.8773], ["B", 0.687, 0.0652, 0.9469], ["O", 0.92, 0.9484, 0.7183], ["O", 0.1017, 0.7995, 0.9586], ["O", 0.3424, 0.8153, 0.9745], ["Sc", 0.89, 0.1098, 0.7335], ["Sc", 0.6611, 0.1273, 0.8424], ["O", 0.4523, 0.0382, 0.8454], ["B", 0.3708, 0.9315, 0.6805], ["O", 0.323, 0.2229, 0.9618], ["O", 0.8808, 0.2962, 0.8248], ["O", 0.9961, 0.718, 0.6961], ["O", 0.4507, 0.3212, 0.8272], ["B", 0.0499, 0.5377, 0.7618], ["O", 0.5308, 0.5569, 0.6683], ["B", 0.006, 0.6314, 0.8821], ["Sc", 0.5712, 0.1738, 0.6409], ["Sc", 0.6334, 0.4798, 0.6397], ["O", 0.7498, 0.4031, 0.7533], ["O", 0.7787, 0.7095, 0.7334], ["O", 0.1238, 0.7481, 0.8895], ["Sc", 0.8204, 0.5418, 0.7178], ["O", 0.5289, 0.9827, 0.7501], ["Sc", 0.1322, 0.0704, 0.7125], ["B", 0.2288, 0.2499, 0.9502], ["O", 0.9782, 0.4603, 0.6641], ["B", 0.4151, 0.8705, 0.9502], ["O", 0.9585, 0.5759, 0.8559], ["O", 0.8285, 0.1764, 0.7657], ["B", 0.4986, 0.1631, 0.7859], ["O", 0.1914, 0.4437, 0.8109], ["O", 0.1565, 0.5107, 0.7565], ["O", 0.1805, 0.8296, 0.6134], ["B", 0.9145, 0.6953, 0.6733], ["O", 0.8089, 0.3489, 0.699], ["O", 0.1439, 0.0952, 0.6708], ["Sc", 0.4482, 0.3665, 0.6942], ["O", 0.9799, 0.9244, 0.6139], ["O", 0.3369, 0.1973, 0.7171], ["O", 0.398, 0.6952, 0.6088], ["B", 0.1471, 0.3099, 0.8027], ["B", 0.4293, 0.84, 0.7515], ["O", 0.0901, 0.2218, 0.726], ["O", 0.4829, 0.4944, 0.6149], ["B", 0.9084, 0.7933, 0.626], ["Sc", 0.361, 0.9038, 0.8149], ["O", 0.2, 0.5939, 0.6442], ["Sc", 0.326, 0.8142, 0.6333], ["O", 0.3015, 0.1348, 0.6151], ["O", 0.5526, 0.9904, 0.9595], ["O", 0.1777, 0.9496, 0.7361], ["Sc", 0.566, 0.9239, 0.7077], ["O", 0.9338, 0.5379, 0.9036], ["O", 0.2533, 0.3851, 0.8818], ["O", 0.9591, 0.7971, 0.6526], ["O", 0.0424, 0.5027, 0.9605], ["O", 0.2033, 0.2581, 0.9227], ["Sc", 0.3301, 0.4974, 0.6386], ["Sc", 0.314, 0.6403, 0.7878], ["Sc", 0.3958, 0.08, 0.7377], ["Sc", 0.1459, 0.6822, 0.9262], ["O", 0.991, 0.5083, 0.7875], ["O", 0.2275, 0.7026, 0.8185], ["O", 0.1679, 0.4987, 0.9123], ["O", 0.8563, 0.7167, 0.9637], ["Sc", 0.6737, 0.9786, 0.781], ["B", 0.5282, 0.7526, 0.6221], ["O", 0.1452, 0.2902, 0.9653], ["Sc", 0.4653, 0.2272, 0.8589], ["O", 0.7891, 0.576, 0.6726]]}, "structure_after_r2scan": {"lattice_angstrom": [[9.567, 5.524, 0.0], [-9.567, 5.524, 0.0], [0.0, 0.0, 48.708]], "sites_fractional": [["Ga", 0.0034, 0.5041, 0.5779], ["Ga", 0.1704, 0.8368, 0.5758], ["Ga", 0.9966, 0.9944, 0.5759], ["Ga", 0.1653, 0.3366, 0.5747], ["Ga", 0.3421, 0.6735, 0.5717], ["Ga", 0.332, 0.1666, 0.5782], ["Ga", 0.498, 0.4996, 0.5769], ["Ga", 0.6675, 0.836, 0.5739], ["Ga", 0.5014, 0.0049, 0.577], ["Ga", 0.6669, 0.3378, 0.5771], ["Ga", 0.8315, 0.6678, 0.5753], ["Ga", 0.8432, 0.1722, 0.5759], ["N", 0.1701, 0.669, 0.5633], ["N", 0.3354, 0.004, 0.5627], ["N", 0.1629, 0.1656, 0.5641], ["N", 0.3341, 0.5009, 0.5623], ["N", 0.5058, 0.8435, 0.5609], ["N", 0.4972, 0.3332, 0.5634], ["N", 0.6645, 0.6658, 0.5626], ["N", 0.8355, 0.001, 0.5626], ["N", 0.6726, 0.1715, 0.5647], ["N", 0.8358, 0.503, 0.5639], ["N", 0.001, 0.8312, 0.5624], ["N", 0.0028, 0.3415, 0.5619], ["Ga", 0.1658, 0.6665, 0.5229], ["Ga", 0.334, 0.001, 0.5231], ["Ga", 0.1666, 0.1661, 0.5234], ["Ga", 0.3338, 0.4993, 0.5223], ["Ga", 0.5015, 0.8361, 0.5218], ["Ga", 0.4991, 0.3328, 0.5234], ["Ga", 0.666, 0.6658, 0.5227], ["Ga", 0.834, 0.0005, 0.5226], ["Ga", 0.6673, 0.1672, 0.5237], ["Ga", 0.8337, 0.5, 0.5234], ["Ga", 0.0003, 0.8329, 0.5226], ["Ga", 0.0003, 0.335, 0.5225], ["N", 0.0, 0.5, 0.5096], ["N", 0.1667, 0.8333, 0.5096], ["N", 0.0, 0.0, 0.5096], ["N", 0.1667, 0.3333, 0.5096], ["N", 0.3333, 0.6667, 0.5096], ["N", 0.3333, 0.1667, 0.5096], ["N", 0.5, 0.5, 0.5096], ["N", 0.6667, 0.8333, 0.5096], ["N", 0.5, 0.0, 0.5096], ["N", 0.6667, 0.3333, 0.5096], ["N", 0.8333, 0.6667, 0.5096], ["N", 0.8333, 0.1667, 0.5096], ["Ga", 0.0, 0.5, 0.4694], ["Ga", 0.1667, 0.8333, 0.4694], ["Ga", 0.0, 0.0, 0.4694], ["Ga", 0.1667, 0.3333, 0.4694], ["Ga", 0.3333, 0.6667, 0.4694], ["Ga", 0.3333, 0.1667, 0.4694], ["Ga", 0.5, 0.5, 0.4694], ["Ga", 0.6667, 0.8333, 0.4694], ["Ga", 0.5, 0.0, 0.4694], ["Ga", 0.6667, 0.3333, 0.4694], ["Ga", 0.8333, 0.6667, 0.4694], ["Ga", 0.8333, 0.1667, 0.4694], ["N", 0.1667, 0.6667, 0.4563], ["N", 0.3333, 1.0, 0.4563], ["N", 0.1667, 0.1667, 0.4563], ["N", 0.3333, 0.5, 0.4563], ["N", 0.5, 0.8333, 0.4563], ["N", 0.5, 0.3333, 0.4563], ["N", 0.6667, 0.6667, 0.4563], ["N", 0.8333, 1.0, 0.4563], ["N", 0.6667, 0.1667, 0.4563], ["N", 0.8333, 0.5, 0.4563], ["N", 0.0, 0.8333, 0.4563], ["N", 1.0, 0.3333, 0.4563], ["Ga", 0.1667, 0.6667, 0.4161], ["Ga", 0.3333, 1.0, 0.4161], ["Ga", 0.1667, 0.1667, 0.4161], ["Ga", 0.3333, 0.5, 0.4161], ["Ga", 0.5, 0.8333, 0.4161], ["Ga", 0.5, 0.3333, 0.4161], ["Ga", 0.6667, 0.6667, 0.4161], ["Ga", 0.8333, 1.0, 0.4161], ["Ga", 0.6667, 0.1667, 0.4161], ["Ga", 0.8333, 0.5, 0.4161], ["Ga", 0.0, 0.8333, 0.4161], ["Ga", 1.0, 0.3333, 0.4161], ["N", 0.0, 0.5, 0.4029], ["N", 0.1667, 0.8333, 0.4029], ["N", 0.0, 0.0, 0.4029], ["N", 0.1667, 0.3333, 0.4029], ["N", 0.3333, 0.6667, 0.4029], ["N", 0.3333, 0.1667, 0.4029], ["N", 0.5, 0.5, 0.4029], ["N", 0.6667, 0.8333, 0.4029], ["N", 0.5, 0.0, 0.4029], ["N", 0.6667, 0.3333, 0.4029], ["N", 0.8333, 0.6667, 0.4029], ["N", 0.8333, 0.1667, 0.4029], ["Ga", 0.0, 0.5, 0.3628], ["Ga", 0.1667, 0.8333, 0.3628], ["Ga", 0.0, 0.0, 0.3628], ["Ga", 0.1667, 0.3333, 0.3628], ["Ga", 0.3333, 0.6667, 0.3628], ["Ga", 0.3333, 0.1667, 0.3628], ["Ga", 0.5, 0.5, 0.3628], ["Ga", 0.6667, 0.8333, 0.3628], ["Ga", 0.5, 0.0, 0.3628], ["Ga", 0.6667, 0.3333, 0.3628], ["Ga", 0.8333, 0.6667, 0.3628], ["Ga", 0.8333, 0.1667, 0.3628], ["N", 0.1667, 0.6667, 0.3496], ["N", 0.3333, 1.0, 0.3496], ["N", 0.1667, 0.1667, 0.3496], ["N", 0.3333, 0.5, 0.3496], ["N", 0.5, 0.8333, 0.3496], ["N", 0.5, 0.3333, 0.3496], ["N", 0.6667, 0.6667, 0.3496], ["N", 0.8333, 1.0, 0.3496], ["N", 0.6667, 0.1667, 0.3496], ["N", 0.8333, 0.5, 0.3496], ["N", 0.0, 0.8333, 0.3496], ["N", 1.0, 0.3333, 0.3496], ["H", 0.3333, 1.0, 0.3287], ["H", 0.1667, 0.1667, 0.3287], ["H", 0.3333, 0.5, 0.3287], ["H", 0.5, 0.8333, 0.3287], ["H", 0.6667, 0.6667, 0.3287], ["H", 0.6667, 0.1667, 0.3287], ["H", 0.8333, 0.5, 0.3287], ["H", 0.0, 0.8333, 0.3287], ["H", 1.0, 0.3333, 0.3287], ["Ga", 0.0091, 0.5009, 0.998], ["Ga", 0.1718, 0.8264, 0.9963], ["Ga", 0.9991, 0.9923, 0.9999], ["Ga", 0.1599, 0.3258, 0.0035], ["Ga", 0.3497, 0.6757, 0.9982], ["Ga", 0.3268, 0.1731, 0.9976], ["Ga", 0.4998, 0.5206, 0.9998], ["Ga", 0.6521, 0.8121, 0.0004], ["Ga", 0.4953, 0.9912, 0.0001], ["Ga", 0.6652, 0.3354, 0.006], ["Ga", 0.839, 0.67, 0.0005], ["Ga", 0.8258, 0.1589, 0.0001], ["N", 0.1699, 0.6639, 0.013], ["N", 0.3333, 0.0062, 0.0099], ["N", 0.1614, 0.1599, 0.0144], ["N", 0.3242, 0.4949, 0.0138], ["N", 0.5061, 0.8396, 0.0159], ["N", 0.4985, 0.3416, 0.0107], ["N", 0.6748, 0.6628, 0.0154], ["N", 0.8265, 0.99, 0.011], ["N", 0.6606, 0.1648, 0.0129], ["N", 0.838, 0.499, 0.0116], ["N", 0.0077, 0.8312, 0.0142], ["N", 0.9911, 0.3264, 0.013], ["Ga", 0.1675, 0.6673, 0.0523], ["Ga", 0.3317, 0.9998, 0.0517], ["Ga", 0.1656, 0.1648, 0.0537], ["Ga", 0.3321, 0.5007, 0.0534], ["Ga", 0.5003, 0.8335, 0.0544], ["Ga", 0.4975, 0.3346, 0.0529], ["Ga", 0.6682, 0.6667, 0.0542], ["Ga", 0.8322, 0.9974, 0.0523], ["Ga", 0.6656, 0.1644, 0.0537], ["Ga", 0.8367, 0.5026, 0.0531], ["Ga", 0.002, 0.8334, 0.0531], ["Ga", 0.9986, 0.3333, 0.0531], ["N", 0.0, 0.5, 0.0665], ["N", 0.1667, 0.8333, 0.0665], ["N", 0.0, 0.0, 0.0665], ["N", 0.1667, 0.3333, 0.0665], ["N", 0.3333, 0.6667, 0.0665], ["N", 0.3333, 0.1667, 0.0665], ["N", 0.5, 0.5, 0.0665], ["N", 0.6667, 0.8333, 0.0665], ["N", 0.5, 0.0, 0.0665], ["N", 0.6667, 0.3333, 0.0665], ["N", 0.8333, 0.6667, 0.0665], ["N", 0.8333, 0.1667, 0.0665], ["Ga", 0.0, 0.5, 0.1066], ["Ga", 0.1667, 0.8333, 0.1066], ["Ga", 0.0, 0.0, 0.1066], ["Ga", 0.1667, 0.3333, 0.1066], ["Ga", 0.3333, 0.6667, 0.1066], ["Ga", 0.3333, 0.1667, 0.1066], ["Ga", 0.5, 0.5, 0.1066], ["Ga", 0.6667, 0.8333, 0.1066], ["Ga", 0.5, 0.0, 0.1066], ["Ga", 0.6667, 0.3333, 0.1066], ["Ga", 0.8333, 0.6667, 0.1066], ["Ga", 0.8333, 0.1667, 0.1066], ["N", 0.1667, 0.6667, 0.1198], ["N", 0.3333, 1.0, 0.1198], ["N", 0.1667, 0.1667, 0.1198], ["N", 0.3333, 0.5, 0.1198], ["N", 0.5, 0.8333, 0.1198], ["N", 0.5, 0.3333, 0.1198], ["N", 0.6667, 0.6667, 0.1198], ["N", 0.8333, 1.0, 0.1198], ["N", 0.6667, 0.1667, 0.1198], ["N", 0.8333, 0.5, 0.1198], ["N", 0.0, 0.8333, 0.1198], ["N", 1.0, 0.3333, 0.1198], ["Ga", 0.1667, 0.6667, 0.16], ["Ga", 0.3333, 1.0, 0.16], ["Ga", 0.1667, 0.1667, 0.16], ["Ga", 0.3333, 0.5, 0.16], ["Ga", 0.5, 0.8333, 0.16], ["Ga", 0.5, 0.3333, 0.16], ["Ga", 0.6667, 0.6667, 0.16], ["Ga", 0.8333, 1.0, 0.16], ["Ga", 0.6667, 0.1667, 0.16], ["Ga", 0.8333, 0.5, 0.16], ["Ga", 0.0, 0.8333, 0.16], ["Ga", 1.0, 0.3333, 0.16], ["N", 0.0, 0.5, 0.1731], ["N", 0.1667, 0.8333, 0.1731], ["N", 0.0, 0.0, 0.1731], ["N", 0.1667, 0.3333, 0.1731], ["N", 0.3333, 0.6667, 0.1731], ["N", 0.3333, 0.1667, 0.1731], ["N", 0.5, 0.5, 0.1731], ["N", 0.6667, 0.8333, 0.1731], ["N", 0.5, 0.0, 0.1731], ["N", 0.6667, 0.3333, 0.1731], ["N", 0.8333, 0.6667, 0.1731], ["N", 0.8333, 0.1667, 0.1731], ["Ga", 0.0, 0.5, 0.2133], ["Ga", 0.1667, 0.8333, 0.2133], ["Ga", 0.0, 0.0, 0.2133], ["Ga", 0.1667, 0.3333, 0.2133], ["Ga", 0.3333, 0.6667, 0.2133], ["Ga", 0.3333, 0.1667, 0.2133], ["Ga", 0.5, 0.5, 0.2133], ["Ga", 0.6667, 0.8333, 0.2133], ["Ga", 0.5, 0.0, 0.2133], ["Ga", 0.6667, 0.3333, 0.2133], ["Ga", 0.8333, 0.6667, 0.2133], ["Ga", 0.8333, 0.1667, 0.2133], ["N", 0.1667, 0.6667, 0.2264], ["N", 0.3333, 1.0, 0.2264], ["N", 0.1667, 0.1667, 0.2264], ["N", 0.3333, 0.5, 0.2264], ["N", 0.5, 0.8333, 0.2264], ["N", 0.5, 0.3333, 0.2264], ["N", 0.6667, 0.6667, 0.2264], ["N", 0.8333, 1.0, 0.2264], ["N", 0.6667, 0.1667, 0.2264], ["N", 0.8333, 0.5, 0.2264], ["N", 0.0, 0.8333, 0.2264], ["N", 1.0, 0.3333, 0.2264], ["H", 0.3333, 1.0, 0.2474], ["H", 0.1667, 0.1667, 0.2474], ["H", 0.3333, 0.5, 0.2474], ["H", 0.5, 0.8333, 0.2474], ["H", 0.6667, 0.6667, 0.2474], ["H", 0.6667, 0.1667, 0.2474], ["H", 0.8333, 0.5, 0.2474], ["H", 0.0, 0.8333, 0.2474], ["H", 1.0, 0.3333, 0.2474], ["O", 0.4869, 0.002, 0.6149], ["B", 0.2776, 0.313, 0.8983], ["Sc", 0.1515, 0.797, 0.7259], ["O", 0.0321, 0.2281, 0.652], ["O", 0.7996, 0.1536, 0.9622], ["O", 0.264, 0.9279, 0.6639], ["O", 0.5289, 0.3262, 0.6622], ["O", 0.3662, 0.2709, 0.8913], ["O", 0.4054, 0.5693, 0.7738], ["O", 0.3628, 0.8342, 0.9251], ["O", 0.7541, 0.9231, 0.7537], ["O", 0.4967, 0.284, 0.7659], ["O", 0.6103, 0.2067, 0.7997], ["O", 0.368, 0.0717, 0.7865], ["O", 0.0204, 0.2193, 0.8123], ["O", 0.3875, 0.5008, 0.72], ["Sc", 0.4292, 0.4118, 0.7927], ["O", 0.4971, 0.9886, 0.6701], ["O", 0.0133, 0.963, 0.9631], ["B", 0.0563, 0.5283, 0.6404], ["Sc", 0.8027, 0.3472, 0.7844], ["O", 0.4948, 0.7492, 0.6501], ["O", 0.3504, 0.914, 0.7082], ["B", 0.6198, 0.432, 0.7539], ["O", 0.6067, 0.5279, 0.7711], ["B", 0.8946, 0.2053, 0.8189], ["Sc", 0.2333, 0.4194, 0.7457], ["O", 0.2897, 0.8121, 0.7606], ["O", 0.5079, 0.6678, 0.9769], ["O", 0.8827, 0.2733, 0.9114], ["O", 0.7548, 0.1345, 0.7086], ["B", 0.819, 0.8693, 0.736], ["O", 0.817, 0.6813, 0.6141], ["B", 0.1503, 0.2361, 0.6633], ["O", 0.5732, 0.1851, 0.7123], ["O", 0.6674, 0.3129, 0.8627], ["B", 0.7069, 0.2313, 0.7073], ["B", 0.8494, 0.3715, 0.6716], ["O", 0.7597, 0.1358, 0.8746], ["O", 0.6459, 0.3513, 0.6141], ["B", 0.5524, 0.7098, 0.6727], ["O", 0.1586, 0.3531, 0.6132], ["O", 0.7722, 0.0783, 0.8179], ["O", 0.6021, 0.4624, 0.725], ["B", 0.9858, 0.8277, 0.9603], ["O", 0.0752, 0.4486, 0.8669], ["Sc", 0.0631, 0.5421, 0.8305], ["O", 0.2701, 0.3597, 0.6671], ["B", 0.1656, 0.4549, 0.8866], ["O", 0.908, 0.1807, 0.6108], ["Sc", 0.168, 0.9993, 0.6376], ["O", 0.4848, 0.8691, 0.8001], ["Sc", 0.5515, 0.6377, 0.7418], ["O", 0.6874, 0.0452, 0.9199], ["O", 0.9938, 0.5016, 0.6155], ["O", 0.0003, 0.6202, 0.743], ["O", 0.7584, 0.2646, 0.6563], ["B", 0.0268, 0.2543, 0.6247], ["O", 0.4699, 0.7821, 0.7397], ["B", 0.7779, 0.1462, 0.9018], ["O", 0.6551, 0.8302, 0.6118], ["O", 0.2151, 0.3073, 0.7827], ["Sc", 0.041, 0.3584, 0.9384], ["O", 0.6003, 0.7918, 0.6946], ["Sc", 0.8634, 0.3922, 0.8785], ["B", 0.6847, 0.0662, 0.9472], ["O", 0.9209, 0.9728, 0.7204], ["O", 0.1004, 0.8034, 0.9591], ["O", 0.3361, 0.8044, 0.9729], ["Sc", 0.8923, 0.1345, 0.7353], ["Sc", 0.6547, 0.1482, 0.8426], ["O", 0.4471, 0.0639, 0.8451], ["B", 0.3699, 0.9511, 0.6809], ["O", 0.3178, 0.2245, 0.9615], ["O", 0.8751, 0.3186, 0.8254], ["O", 0.9957, 0.7399, 0.6967], ["O", 0.4479, 0.343, 0.8268], ["B", 0.0436, 0.5633, 0.763], ["O", 0.5306, 0.5783, 0.6681], ["B", 0.0016, 0.6465, 0.8841], ["Sc", 0.57, 0.1898, 0.6413], ["Sc", 0.6355, 0.4967, 0.6397], ["O", 0.7463, 0.4288, 0.7543], ["O", 0.7746, 0.7323, 0.7339], ["O", 0.1184, 0.7642, 0.8917], ["Sc", 0.8174, 0.5658, 0.719], ["O", 0.5251, 0.0049, 0.7509], ["Sc", 0.1311, 0.0932, 0.7125], ["B", 0.2252, 0.2555, 0.9505], ["O", 0.9777, 0.4803, 0.6645], ["B", 0.4134, 0.8692, 0.9497], ["O", 0.9536, 0.593, 0.8579], ["O", 0.8248, 0.1996, 0.7668], ["B", 0.4932, 0.1895, 0.7865], ["O", 0.1873, 0.4676, 0.8114], ["O", 0.1485, 0.5348, 0.7571], ["O", 0.1805, 0.839, 0.6137], ["B", 0.9138, 0.7131, 0.6739], ["O", 0.8097, 0.3711, 0.6999], ["O", 0.1423, 0.1115, 0.6704], ["Sc", 0.4488, 0.3883, 0.6942], ["O", 0.9814, 0.9356, 0.6135], ["O", 0.3367, 0.2168, 0.7161], ["O", 0.3975, 0.7054, 0.6088], ["B", 0.1423, 0.3342, 0.8027], ["B", 0.4243, 0.8628, 0.752], ["O", 0.0908, 0.246, 0.7263], ["O", 0.4835, 0.5063, 0.6148], ["B", 0.9103, 0.805, 0.6258], ["Sc", 0.3512, 0.9275, 0.8151], ["O", 0.2002, 0.605, 0.6445], ["Sc", 0.3274, 0.827, 0.634], ["O", 0.3062, 0.1445, 0.6152], ["O", 0.5502, 0.9881, 0.9599], ["O", 0.1781, 0.9742, 0.7364], ["Sc", 0.5659, 0.9485, 0.7086], ["O", 0.9326, 0.5507, 0.9055], ["O", 0.2458, 0.3939, 0.8815], ["O", 0.9591, 0.8118, 0.6525], ["O", 0.0443, 0.5047, 0.961], ["O", 0.2008, 0.2741, 0.9232], ["Sc", 0.3312, 0.5117, 0.6383], ["Sc", 0.3087, 0.6644, 0.7888], ["Sc", 0.3952, 0.104, 0.738], ["Sc", 0.1467, 0.6917, 0.927], ["O", 0.9848, 0.5319, 0.7887], ["O", 0.22, 0.725, 0.8192], ["O", 0.1686, 0.5121, 0.9123], ["O", 0.8543, 0.7148, 0.9639], ["Sc", 0.6676, 0.001, 0.7815], ["B", 0.5283, 0.7666, 0.622], ["O", 0.14, 0.291, 0.9661], ["Sc", 0.4643, 0.2531, 0.859], ["O", 0.7877, 0.5948, 0.6734]]}, "definitions": "The barrier for holes is the channel's valence edge less the insulator's, and that for electrons is the insulator's conduction edge less the channel's. By our own rule, the glass's valence edge passes over one filled level for every 20 anions, which in oxides usually puts it 0.2 to 0.7 eV under the highest, and with nitrogen can put it further. Its conduction edge passes over up to as many empty levels that are spread over fewer than ten atoms.", "run_times": ["r²SCAN and HSE06 on the channel's crystal (4 atoms): 11 s on 16 vCPUs (Intel Xeon).", "melt, quench and vibrations of the glass with PET-MAD, 6 runs (120 atoms): 2,685 to 4,186 s each on 4 vCPUs (AMD EPYC).", "r²SCAN relaxation of the glass in the DFT code, 6 runs (120 atoms): 204 to 570 s each on 16 vCPUs (AMD EPYC, Intel Xeon).", "levels of the glass in the DFT code, once with HSE06 and twice with dielectric-dependent PBE0, 6 runs (120 atoms): 371 to 1,030 s each on 16 vCPUs (AMD EPYC, Intel Xeon).", "melt and quench of the insulator on the channel with PET-MAD, 10 runs (302 atoms): 877 to 1,706 s each on 16 vCPUs (AMD EPYC, Intel Xeon).", "r²SCAN relaxation of the stack in the DFT code, 10 runs (392 atoms): 403 to 826 s each on 16 vCPUs (AMD EPYC, Intel Xeon)."]}